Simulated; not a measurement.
{"material": "amorphous Ge₁₇Te₄₅Se₃₈", "nominal_atomic_percent": {"Ge": 17.0, "Se": 38.0, "Te": 45.0}, "how_its_cells_were_made": "A learned potential (a NEP) cooled 6 melts of about 100 atoms (starting temperature 1200 K) at 0.7 K/ps, under 0.3 GPa, and another, PET-MAD, annealed them. VASP, in r²SCAN+rVV10 without spin, then relaxed each glass's atoms and volume at 0 K. The melts were cooled under a load, which was chosen to bring six trial glasses near their measured densities. So fast a quench leaves more disorder than a real glass has, and the composition may really crystallise or unmix.", "cell": "Number 2 of 6. One cell's values scatter about the glass's.", "atoms_in_the_cell": {"Ge": 17, "Se": 38, "Te": 45}, "structure": {"method": "A learned potential's quench, last relaxed in r²SCAN+rVV10 by our DFT code.", "cubic_cell_side_angstrom": 14.991, "positions_angstrom": {"Ge": [[10.27, 0.24, 11.6], [0.51, 12.38, 5.54], [14.09, 1.88, 2.73], [12.89, 0.06, 4.95], [8.46, 2.41, 10.37], [10.26, 9.64, 11.8], [13.45, 5.38, 3.58], [0.23, 1.63, 14.43], [10.05, 12.59, 14.07], [13.2, 14.29, 13.24], [9.55, 7.65, 14.69], [12.07, 7.78, 9.39], [12.04, 7.13, 6.33], [7.94, 3.34, 4.39], [9.02, 4.63, 1.29], [6.15, 0.87, 4.33], [2.8, 1.7, 10.52]], "Se": [[12.11, 4.93, 5.49], [6.83, 4.28, 0.35], [1.11, 1.36, 1.63], [10.48, 5.46, 14.59], [13.05, 3.86, 1.82], [1.29, 3.67, 13.65], [12.41, 6.12, 11.07], [13.82, 7.75, 7.79], [8.01, 5.42, 5.57], [8.82, 4.32, 9.07], [10.25, 7.25, 7.92], [12.4, 12.31, 14.38], [1.36, 13.91, 7.17], [1.61, 12.84, 3.45], [6.55, 2.37, 11.79], [13.15, 12.68, 5.37], [3.07, 14.29, 10.39], [12.4, 0.2, 2.6], [9.66, 2.86, 2.79], [4.11, 13.74, 14.79], [0.66, 2.63, 10.12], [11.32, 8.97, 13.84], [0.75, 5.26, 3.98], [11.4, 0.75, 6.67], [0.3, 11.48, 12.01], [14.66, 1.68, 5.02], [11.53, 8.72, 4.62], [7.91, 1.46, 5.85], [9.39, 14.85, 13.79], [4.44, 2.66, 9.04], [10.45, 2.61, 11.68], [11.91, 10.04, 10.16], [5.72, 3.1, 3.47], [1.03, 10.28, 6.43], [9.03, 11.64, 12.13], [9.37, 6.24, 3.01], [8.92, 11.64, 0.95], [12.15, 13.91, 11.13]], "Te": [[5.5, 11.58, 2.83], [14.18, 7.4, 12.39], [5.87, 12.14, 13.83], [14.41, 13.98, 8.85], [9.47, 13.21, 4.78], [4.99, 7.03, 9.99], [3.27, 5.7, 11.7], [4.73, 10.03, 0.56], [4.54, 10.16, 4.97], [4.09, 14.92, 5.58], [12.93, 7.82, 2.68], [7.33, 8.02, 13.38], [1.34, 7.65, 10.76], [0.45, 10.02, 0.6], [8.6, 8.42, 1.99], [8.55, 7.91, 10.93], [2.63, 7.08, 6.84], [5.53, 0.75, 0.45], [0.63, 7.74, 4.96], [3.37, 2.35, 13.05], [5.61, 14.23, 9.86], [10.01, 11.53, 6.92], [14.68, 12.38, 1.87], [0.57, 10.6, 9.6], [5.64, 13.26, 7.22], [7.64, 10.61, 7.95], [6.72, 4.78, 7.65], [10.8, 11.93, 2.73], [3.27, 10.94, 9.0], [0.78, 14.51, 12.99], [6.71, 8.82, 6.07], [2.32, 10.8, 13.64], [7.22, 14.65, 2.3], [4.71, 9.67, 10.93], [12.6, 1.59, 14.32], [2.76, 2.89, 7.13], [8.84, 14.97, 9.45], [13.34, 1.43, 8.2], [3.32, 4.95, 1.02], [2.93, 7.18, 14.37], [4.78, 6.63, 2.8], [2.61, 8.49, 2.13], [3.98, 5.13, 5.3], [6.94, 4.74, 12.85], [1.3, 4.76, 8.53]]}}, "density": {"method": "The volume that VASP's r²SCAN+rVV10 gave after the learned potential's quench.", "known_error": "It was about 4% under the measured density in 32 chalcogenide glasses and films.", "g_per_cm3": 4.92}, "thermal_conductivity": {"method": "Calculated by the harmonic theory of Allen and Feldman, in r²SCAN+rVV10 without spin, by our plane-wave PAW DFT code. That relaxed the cell's atoms again at its volume, to 0.003 eV/Å, and found its force constants by perturbation theory, at 300 eV and Γ. They were interpolated to 4×4×4 wavevectors, with the long-ranged forces of the Born charges. A mode's diffusivity sums its couplings to the others by the heat flux, and we gave that sum's delta function a Gaussian's standard deviation of 0.31 meV, which is four spacings of the lower half of the modes. The modes have Bose–Einstein statistics, and the structure is frozen at every temperature. Anharmonicity, the long free paths of sound waves, any electrons' heat and a film's interfaces are left out.", "known_error": "It usually reads low, and it failed its check on changes. For about 35 chalcogenide glasses and films at room temperature, it gave a median of about 0.75 of the measured value, and 0.6 to 1.15 for eight in ten. Most bulk selenides read about 0.7, as did Ge₂Sb₂Te₅, the best-measured film, while one laboratory's films and two Te-rich glasses mostly read high. It followed the changes among bulk Ge–Ga–Se glasses, but among like tellurides it did worse than assuming none. Other temperatures are unchecked, and many such glasses soften or crystallise below 600 K.", "at_300_k_w_per_m_k": 0.119, "along_x_y_and_z_at_300_k_w_per_m_k": [0.0891, 0.126, 0.142], "by_temperature_w_per_m_k": {"100 K": 0.111, "150 K": 0.115, "200 K": 0.117, "250 K": 0.118, "300 K": 0.119, "400 K": 0.119, "500 K": 0.12, "600 K": 0.12}}, "dielectric_response": {"method": "Perturbation theory in r²SCAN+rVV10 by our DFT code, on one shifted k-point, with the ions' part from the harmonic modes at Γ. One soft mode can dominate that part in a cell.", "known_error": "These weren't checked against measurements, and defect levels in a quenched cell's gap can inflate them. In 99 chalcogenide cells the electronic constant was a median 6% above that of a method in VASP, and the static one 9%. In this cell, the program warned that the k-points may be too few for this response.", "electronic_dielectric_constant": 10.1, "static_dielectric_constant": 16.0, "mean_born_charges_e": {"Ge": 2.45, "Se": -1.34, "Te": 0.21}}, "run_times": ["r²SCAN+rVV10 relaxation, perturbation theory with a field and Allen–Feldman sums in our DFT code (100 atoms): 2,968 s on 16 vCPUs (AMD EPYC)."]}